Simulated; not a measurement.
{"formula": "LaMnCuSi2", "space_group": "I-4m2", "property": "magnetocrystalline anisotropy and orbital moments", "method": {"name": "r²SCAN with spin–orbit coupling, in the projected form, by second variation, summed by tetrahedra", "program": "dft", "known_error": "On 20 ferromagnetic metals in our tests, given their measured structures and orders, it had the measured easy direction for 16 and the anisotropy constant within a factor of two for 10, but another order can reverse its sign. r²SCAN has no unique form for spins that can tilt. On 60 random magnets with small cells, in the DFT code but with smearing, older PAW data and coarser k-meshes, the spin–orbit part in its multicollinear form, which we trust less, differed from the projected form's by a median of 21%, and had the other sign for 6. In the projected form, second variation came within 10% of self-consistent runs for 56 of the 58 of those that had both."}, "notes": ["The anisotropy is for 0 K, and includes the dipolar energy. We haven't tested the orbital moments against measurements.", "The remaining notes are on the crystal's structure and ground state.", "r²SCAN can give a metal moments that are too large, or that the real one lacks, and can choose the wrong order."], "values": {"anisotropy_constant_MJ_per_m3": -0.45, "anisotropy_energy_meV_per_magnetic_atom": -0.25, "easy_plane_at_right_angles_to": "c", "direction_is_clear_of_the_k_point_error": true, "field_that_turns_it_out_of_the_plane_T": 2.2, "spin_magnetisation_T": 0.51, "orbital_moments_μB": {"spins along c": {"Mn": 0.005, "Cu": 0.005}, "spins along a": {"Mn": 0.008, "Cu": 0.003}}}, "structure": {"cell": {"a": 4.176, "c": 10.239}, "sites": [["La", "2a", 0, 0, 0], ["Mn", "2c", 0, 0.5, 0.25], ["Cu", "2d", 0, 0.5, 0.75], ["Si", "4e", 0, 0, 0.3796]], "relaxed_in": "r²SCAN", "starting_structure": "a calculated one from the Open Quantum Materials Database"}, "ground_state": {"method": "r²SCAN", "program": "dft", "energy_above_hull_meV_per_atom": 22, "magnetic_order": "ferromagnetic"}, "notes_on_the_results": {"notes": ["Spin–orbit coupling is added to the collinear state by second variation. In r²SCAN the spin moments within atomic spheres are La 0.06, Mn 3.56, Cu 0.04, Si −0.05 μB.", "The spins lie in the plane at right angles to c. Along c they cost 0.249 meV per magnetic atom more, so K = −0.45 MJ/m³, to within about 0.01 from the k-points and how they are summed.", "In meV per magnetic atom, the energy along a less that along c is made of −0.221 from spin–orbit coupling in second variation with smearing, −0.012 from removing the smearing and −0.015 from the dipolar fields between the atoms (without a sample's shape). Half the change in each element's spin–orbit energy is La −0.071, Mn −0.103, Cu −0.047, Si +0.001. That splits what two elements cause together equally between them, and would add up to the first part if second order were exact.", "Orbital moments are means over a site's atoms, projected on orthogonalised (Löwdin) atomic orbitals, in second variation, and positive where parallel to the atom's spin.", "As a magnet it has no easy axis, and so no magnetic hardness.", "The dipolar part is summed over the spin density of the run without spin–orbit coupling. It leaves out each atom's field on itself, taking an atom to be all the points that lie nearest to it. With touching spheres as the atoms, it would be −0.013 meV per magnetic atom, in place of −0.015.", "In its projected form, r²SCAN sees the spin density only along the direction that is being tested, so a tilt of the spins away from that direction has no exchange field.", "The finest k-mesh has 4,096 points. The directions' energies are summed on it by tetrahedra, which have no smearing but converge more slowly with the k-mesh. The density, the spin and orbital moments and the elements' shares have a Gaussian smearing of 0.1 eV. The PAW data and the cutoff, of 528 eV, are the defaults of the DFT code."]}, "run_times": {"this_property": ["r²SCAN single point (5 atoms, 512 k-points, spin-polarised): 20 s on 4 vCPUs (Intel Xeon).", "NumPy and SciPy, dipolar sum over the spin density: 3 s on 4 vCPUs (Intel Xeon).", "r²SCAN single point with force-theorem magnetic anisotropy, continued from the converged state, 2 runs (5 atoms, 512 k-points, spin-polarised): 42 s and 2.0 min (4,096-point k-mesh for the non-self-consistent bands) on 4 vCPUs (Intel Xeon).", "Together these used 12 vCPU-minutes."]}}